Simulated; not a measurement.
{"material": "amorphous Si₆₅Al₃₀B₅ oxynitride with 56% N", "nominal_atomic_percent": {"Al": 12.37, "B": 2.06, "N": 32.91, "O": 25.86, "Si": 26.8}, "how_its_cells_were_made": "The learned potential PET-MAD-S 1.6 cooled 6 melts of about 97 atoms (starting temperature 3900 to 4400 K) at 110 to 120 K/ps, with its pressure corrected to DFT's, to 45% of their starting temperature, and then to 300 K in a few ps. VASP, in r²SCAN+rVV10 without spin, then relaxed each glass's atoms and volume at 0 K. Springs kept the hot anions from pairing. So fast a quench leaves more disorder than a real glass has, and the composition may really crystallise or unmix.", "cell": "Number 3 of 6. One cell's values scatter about the glass's.", "atoms_in_the_cell": {"Al": 12, "B": 2, "N": 32, "O": 25, "Si": 26}, "structure": {"method": "A learned potential's quench, last relaxed in r²SCAN+rVV10 by our DFT code.", "cubic_cell_side_angstrom": 10.36, "positions_angstrom": {"Al": [[2.72, 4.96, 4.48], [8.01, 8.23, 5.33], [0.38, 4.21, 5.84], [4.72, 4.82, 8.93], [2.4, 9.69, 10.0], [10.0, 9.89, 6.48], [6.94, 5.31, 4.29], [3.5, 8.05, 4.34], [0.55, 8.26, 2.17], [7.07, 9.12, 0.39], [9.23, 2.98, 3.25], [5.11, 3.36, 0.93]], "B": [[1.5, 7.09, 10.31], [4.69, 6.36, 3.43]], "N": [[3.58, 2.38, 0.78], [9.72, 5.77, 10.21], [2.91, 9.05, 8.35], [1.66, 6.12, 1.06], [7.39, 5.8, 0.54], [0.76, 5.7, 4.55], [1.29, 3.88, 9.91], [9.59, 6.94, 2.45], [1.04, 8.44, 0.3], [4.01, 6.25, 4.68], [6.89, 0.04, 1.77], [9.78, 8.33, 5.36], [3.76, 7.11, 2.39], [1.74, 6.7, 8.99], [0.14, 8.99, 8.13], [4.58, 5.23, 0.56], [5.7, 7.96, 0.81], [5.96, 6.01, 2.92], [7.01, 2.46, 7.2], [8.67, 8.25, 0.24], [6.51, 2.8, 2.14], [1.02, 0.42, 5.34], [2.17, 3.3, 5.68], [0.16, 10.04, 2.51], [5.75, 5.0, 7.39], [3.16, 4.49, 8.1], [1.68, 8.36, 3.8], [3.49, 9.86, 1.11], [5.61, 7.87, 7.56], [6.08, 3.76, 4.84], [2.4, 1.09, 3.33], [1.5, 1.11, 0.52]], "O": [[2.47, 2.0, 8.4], [4.8, 9.15, 3.23], [2.97, 4.53, 2.77], [0.01, 4.3, 2.13], [9.1, 1.89, 1.77], [5.23, 10.3, 7.45], [7.44, 1.75, 10.09], [7.84, 6.42, 8.18], [7.05, 9.78, 9.19], [1.72, 7.4, 6.41], [4.49, 2.61, 6.73], [7.76, 9.27, 6.71], [8.59, 4.71, 3.67], [3.76, 9.01, 5.72], [8.26, 3.88, 9.02], [7.2, 6.56, 5.61], [9.25, 1.09, 6.74], [8.06, 2.11, 4.4], [9.11, 3.72, 6.09], [5.68, 3.36, 9.52], [0.33, 2.86, 4.17], [0.58, 4.92, 7.4], [5.77, 1.0, 4.1], [9.59, 0.19, 10.23], [7.22, 8.98, 4.03]], "Si": [[9.99, 5.53, 3.25], [6.55, 9.37, 7.76], [6.25, 9.99, 3.32], [0.53, 4.87, 0.65], [3.19, 5.68, 1.64], [6.51, 6.48, 7.18], [1.28, 10.09, 3.81], [1.58, 8.05, 7.9], [3.04, 3.05, 7.22], [8.26, 5.43, 9.4], [7.11, 2.76, 8.88], [8.41, 2.3, 6.21], [7.41, 1.56, 1.32], [4.41, 8.58, 1.7], [5.92, 6.3, 1.2], [9.91, 9.01, 9.72], [2.24, 2.46, 9.99], [8.8, 6.77, 0.94], [10.29, 0.72, 1.21], [6.44, 2.45, 3.86], [2.91, 1.05, 1.68], [4.23, 9.02, 7.24], [1.6, 1.91, 4.7], [1.64, 5.04, 8.55], [0.78, 7.47, 5.08], [5.81, 3.53, 6.51]]}}, "density": {"method": "The volume that VASP's r²SCAN+rVV10 gave after the learned potential's quench.", "known_error": "It was 4% from the measured density (root mean square) in 45 oxide glasses and dense films.", "g_per_cm3": 2.87}, "thermal_conductivity": {"method": "Calculated by the harmonic theory of Allen and Feldman, in r²SCAN+rVV10 without spin, by our plane-wave PAW DFT code. That relaxed the cell's atoms again at its volume, to 0.003 eV/Å, and found its force constants by perturbation theory, at 500 eV and Γ. They were interpolated to 4×4×4 wavevectors, with the long-ranged forces of the Born charges. A mode's diffusivity sums its couplings to the others by the heat flux, and we gave that sum's delta function a Gaussian's standard deviation of 1.8 meV, which is four spacings of the lower half of the modes. The modes have Bose–Einstein statistics, and the structure is frozen at every temperature. Anharmonicity, the long free paths of sound waves, any electrons' heat and a film's interfaces are left out.", "known_error": "It usually reads low, and it failed its check on films. For about 55 bulk oxide glasses at room temperature, it gave a median 0.8 of the measured value, and 0.65 to 1.1 for eight in ten. About a quarter of those were measured as diffusivities, which we multiplied by our own heat capacities. For 19 oxide and nitride films the median was 0.8 too, but that range was 0.5 to 1.6, and it predicted the changes between one laboratory's films no better than assuming none. In–Zn and In–Ga–Zn oxides read 0.45 to 0.75, and no oxide of Hf or Zr could be checked. Other temperatures are nearly unchecked, and the cold values can be much lower still, as Si₃N₄'s was at 100 K.", "cautions": ["Some of these results are doubtful; see the notes after them."], "at_300_k_w_per_m_k": 1.22, "along_x_y_and_z_at_300_k_w_per_m_k": [1.19, 1.13, 1.35], "by_temperature_w_per_m_k": {"100 K": 0.479, "150 K": 0.752, "200 K": 0.957, "250 K": 1.11, "300 K": 1.22, "400 K": 1.37, "500 K": 1.47, "600 K": 1.53}, "notes_on_the_results": {"cautions": ["In this cell, halving or doubling the Gaussian changes the value at 100 K by 11%."]}}, "dielectric_response": {"method": "Perturbation theory in r²SCAN+rVV10 by our DFT code, on a shifted 2×2×2 mesh, with the ions' part from the harmonic modes at Γ. One soft mode can dominate that part in a cell.", "known_error": "These weren't themselves checked against measurements. In 356 oxide cells both constants were a median 2% above those of a method in VASP, whose static constant erred by about 25% against measured oxides. That one was 1.6 to 1.8 times too high for five of nine films with much La or Zr, and only 0.4 to 0.6 of the four highest measured constants, those of Nb₂O₅, SrTa₂O₆, LaLuO₃ and a bismuth borate.", "electronic_dielectric_constant": 3.34, "static_dielectric_constant": 7.34, "mean_born_charges_e": {"Al": 2.84, "B": 1.74, "N": -2.25, "O": -1.9, "Si": 3.14}}, "run_times": ["r²SCAN+rVV10 relaxation, perturbation theory with a field and Allen–Feldman sums in our DFT code (97 atoms): 358 s on 16 vCPUs (AMD EPYC)."]}